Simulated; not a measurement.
{"formula": "K2NaMoF6", "space_group": "Fm-3m", "property": "magnetic ordering temperature, exchange couplings and magnons", "method": {"name": "r²SCAN+U (U = 2.7 eV on Mo) fit to collinear orders' energies, with a classical Monte Carlo", "program": "Our DFT code and UppASD 6.0.2", "known_error": "On oxides and fluorides with a U it was mostly too low, and came within a quarter of the measured ordering temperature for 7 of 9 in our first test but only 1 of 11 in a second, where it gave 0.1 to 2 times the measured one, and it was far too high for a ferromagnetic iodide."}, "notes": ["These values belong to the calculated collinear order, which may well not be the real one, and another order would have others.", "The couplings are from the energies of collinear orders, with the relaxed crystal held. 10 runs were made, in cells of up to 40 atoms. The k-meshes have 16 to 36 points.", "The model leaves out anisotropy, which can hold a collinear order against a small gain.", "The Curie–Weiss temperature is much rougher than an ordering temperature, and can have the wrong sign where couplings compete.", "A coupling's neighbours are the number of such pairs that an atom of its first site has, on average.", "With the same couplings, quantum spins S would have mean-field and Curie–Weiss temperatures (S + 1)/S times as large as these classical ones.", "With a U the couplings and magnons may still be too strong. Classical spins order too low, which can hide that in the temperature.", "The remaining notes are on the crystal's structure and ground state.", "A real form can lie above another if it is made at high pressure or temperature. DFT can also misrank two forms, as r²SCAN puts rutile above anatase, and hcp Co above bcc.", "The gap in r²SCAN+U may be too narrow, but a U on Mo or W can also open a gap in a crystal that is really a metal.", "r²SCAN+U can choose the wrong magnetic order, or give one to a crystal that really has none."], "caution": "Some of these results are doubtful; see the notes after them.", "values": {"curie_temperature_K": null, "mean_field_temperature_K": null, "curie_weiss_temperature_K": -1.3, "model_keeps_the_order": false, "magnon_bandwidth_meV": null, "mean_spins_with_what_they_induce_μB": {"Mo": 3.0}, "chief_couplings": [{"pair": "Mo–Mo", "distance_Å": 6.01, "neighbours": 12, "J_meV": -0.03}]}, "structure": {"cell": {"a": 8.498}, "sites": [["K", "8c", 0.25, 0.25, 0.25], ["Na", "4a", 0, 0, 0], ["Mo", "4b", 0.5, 0.5, 0.5], ["F", "24e", 0.2585, 0, 0]], "relaxed_in": "r²SCAN+U (U = 2.7 eV on Mo)", "starting_structure": "a measured one from the Crystallography Open Database"}, "ground_state": {"method": "r²SCAN+U", "program": "our DFT code", "energy_above_hull_meV_per_atom": 8, "magnetic_order": "ferromagnetic", "kind_of_order_is_decided_in_this_method": false}, "repeats": [{"of": "a fit to the energies of spin orders", "report": ["Where the record gives no value, any figure that this repeat has for it isn't a value either.", "Exchange couplings from the energies of collinear orders, by VASP with r²SCAN+U, with the relaxed crystal held. 10 runs were made, in cells of up to 40 atoms. The k-meshes have 9 to 27 points.", "They are fitted to E = −Σ J e·e over pairs of unit vectors, so a positive J favours parallel spins. There are 2 couplings, out to 8.5 Å, which take in those of longer bonds. Of those, 1 is too small to tell from none, and taken as none. The fit misses the energies by 0.00 meV per spin, over a range of 0.26. The spins are Mo 3.0 μB, by the orders' net moments. One of the orders lies 0.26 meV per spin below the ground state's own.", "The chief couplings in meV, each with the first atom's number of such neighbours: Mo–Mo −0.03 (12 at 6.01 Å).", "All of one atom's couplings add up to: Mo −0.39 meV.", "Cooled in UppASD, the model ends in a spiral or canted state, 0.26 meV per spin below this order. That gain is 400.0% of the cooled state's energy. In that state the Mo–Mo pairs at 6.01 Å that are parallel in this order have a mean cosine of −0.33.", "In a classical Monte Carlo (UppASD) the cooled state orders at 0.17 K, against 0.50 K in mean field. Since that state isn't the ground state's order, neither figure counts as a value. In one direction its order has next to no stiffness, since its layers are hardly coupled or since couplings cancel, and a lone layer of such spins never quite orders. So the Monte Carlo's figure is only an estimate: the temperature at which the order spreads across the finite sample that was simulated, or across one of its layers. The real temperature would depend on the anisotropy, which is left out. The Curie–Weiss temperature is −1.5 K."], "run_times": {"this_calculation": ["UppASD, classical Heisenberg Monte Carlo temperature scan with the model's ground state (1 spin and 6 couplings per cell, supercells of some thousands of spins): 22 s on 16 vCPUs (Intel Xeon)."]}}], "notes_on_the_results": {"notes": ["They are fitted to E = −Σ J e·e over pairs of unit vectors, so a positive J favours parallel spins. There are 2 couplings, out to 8.5 Å, which take in those of longer bonds. Of the couplings, 1 is too small to tell from none, and taken as none. The fit misses the energies by 0.00 meV per spin, where those energies span 0.23 meV per spin. One of the orders lies 0.23 meV per spin below the calculated order.", "All of one atom's couplings add up to: Mo −0.34 meV.", "Cooled in UppASD, the model ends in a spiral or canted state, 0.22 meV per spin below this order. In that state the Mo–Mo pairs at 6.01 Å that are parallel in this order have a mean cosine of −0.33.", "In a classical Monte Carlo (UppASD) the cooled state orders at 0.15 K, against 0.43 K in mean field. Since that state isn't the collinear order that was calculated, neither of its temperatures is given as a value. In one direction its order has next to no stiffness, since its layers or chains are hardly coupled or since couplings cancel, and a lone layer or chain of such spins never quite orders. So the Monte Carlo's figure is only an estimate: the temperature at which the order spreads across the finite sample that was simulated, or across one of its layers. Whether and where the real crystal orders would depend on its anisotropy and on quantum fluctuations, which are left out.", "The remaining notes are on the crystal's structure and ground state.", "The crystal lies 8 meV per atom above another structure of this formula, one from Alexandria in space group P2_1/c.", "The magnetic order is undecided, since the lowest states are too close to rank with confidence.", "The gap depends on the order: in r²SCAN+U and on the same k-points, another state, with opposed spins and no net moment, has a gap that is 0.11 eV wider."]}, "run_times": {"this_property": ["Our DFT code, r²SCAN+U single point, 6 runs (spin-polarised): from 11 s (20 atoms, 32 k-points) to 24 s (40 atoms, 16 k-points) on 4 vCPUs (AMD EPYC), summing to 97 s.", "Our DFT code, r²SCAN+U single point, 4 runs (40 atoms, 16 k-points, spin-polarised): 11 to 20 s each on 16 vCPUs (AMD EPYC), summing to 58 s.", "UppASD, classical Heisenberg Monte Carlo temperature scan with the model's ground state (1 spin and 6 couplings per cell, supercells of some thousands of spins): 20 s on 16 vCPUs (Intel Xeon).", "Together these used 27 vCPU-minutes."]}}